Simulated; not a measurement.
{"reaction": "[Sc(vinyl)3]2 → 2 Sc(vinyl)3", "what": "Splitting the dimer of trivinylscandium, in the gas", "ligands": {"vinyl": "vinyl"}, "about": "Each species is calculated as one uncharged molecule in vacuum, in its lowest form found, whatever its form in a real solid, liquid or vapour. Molecules are chosen to fill series, and some have never been made.", "series": ["Splitting the dimer of M(vinyl)3, in the gas", "Splitting the dimer of ScZ3, in the gas"], "method": {"program": "The DFT code, in Gaussian basis sets, with all electrons and scalar relativity (X2C).", "structures": "Shapes, conformers and spins were searched with the learned potential OrbMol-v2. The lowest few of each spin were then relaxed in PBE0-D3(BJ), which also gave the harmonic vibrations. That used x2c-TZVPPall on C and H, and the energies' basis on other atoms.", "energies": "Single points on those structures, each with a search for lower electronic states, in x2c-TZVPPall (quadruple zeta from K on) with added diffuse functions, and with no counterpoise correction. Open shells are unrestricted, and so is a singlet where that lowers it. Each species has the spin that is lowest in ωB97M-V, which is the main method. ωB97M(2) is a double hybrid.", "CCSD(T)": "On restricted Hartree–Fock orbitals, in x2c-TZVPPall, plus MP2's change on going to x2c-QZVPPall with added diffuse functions. Hf to Hg instead have cc-pwCVTZ-PP and cc-pwCVQZ-PP, with core potentials. The valence is correlated, with any shells just under it, and the rest is frozen. It isn't extrapolated to a complete basis.", "thermal_terms": "An ideal gas at 1 bar, of rigid rotors with PBE0-D3(BJ)'s unscaled harmonic vibrations. The entropy of modes under about 100 cm⁻¹ is damped by Grimme's formula. Only one conformer counts, so entropies and free energies of floppy molecules are rough. All the methods share these terms, and the spin–orbit shift.", "charges_and_bond_orders": "Intrinsic charges and spin populations come from the DFT code's own form of intrinsic atomic orbitals, and bond orders are Wiberg–Mayer indices in similar orbitals.", "spin_orbit_coupling": "Only degenerate radicals' first-order lowering is counted, from their PBE0 orbitals, or for a free atom from the DFT code's built-in PBE atom."}, "check_against_measurements": "This reaction counts as unchecked, as the check had too few cases like it. On 20 measured enthalpies of splitting dimers (halides of Li, Na, K, Al, Ga, In, Sn and Fe, and Al2Me6), ωB97M-V is off by a mean of 5 kJ/mol (3.1%), and passes the marks that were set beforehand.", "check_of_the_search": "Of 139 random reactions that were searched again, with 2.5 times the effort and other random starts, 0 of 263 species and 2 of 32 saddles came out over 4 kJ/mol lower. The largest fall in a barrier was 41 kJ/mol (13%). The reaction enthalpies moved by a mean of 0.1 kJ/mol (0.04%). That leaves out 1 whose repeat hadn't ended.", "products_less_reactants": {"enthalpy_at_298_K_kJ_per_mol": {"ωB97M-V": 168.3, "PBE0-D3(BJ)": 177.1, "r²SCAN-D4": 172.4, "ωB97M(2)": 182.1, "CCSD(T)": 184.3}, "agreement": "The 5 values agree on its sign. They span 16 kJ/mol, or 10% of ωB97M-V's.", "its_parts_kJ_per_mol": {"ωB97M-V electronic energy": 178.5, "spin–orbit shift": 0.0, "PBE0-D3(BJ) zero-point energy": -12.1, "heating to 298 K": 1.9}, "PBE0-D3(BJ)_entropy_at_298_K_J_per_mol_K": 224, "ωB97M-V_Gibbs_energy_at_1_bar_kJ_per_mol": {"298 K": 102, "500 K": 58, "700 K": 17}, "D3(BJ)_dispersion's_part_of_PBE0's_value_kJ_per_mol": 36.9}, "ceilings_on_the_rate": {"method": "A rough ceiling, as no path was searched: the equilibrium constant, times the rate at which the two products would rejoin if every collision of hard spheres 5 Å across did so, and at most kT/h. A barrier to rejoining, a change of spin or the need to line up makes the real rate lower, perhaps by powers of ten. It's the forward rate alone, in the high-pressure limit, so a small molecule at a reactor's pressure can be far slower, and a surface far faster. The rates aren't checked against measurements, and an error of 10 kJ/mol changes one 8-fold at 300 °C. The methods share their entropies, whose error can be tenfold too, and isn't in the spread.", "200 °C": {"log10_of_the_rate_per_s": {"ωB97M-V": 2.3, "PBE0-D3(BJ)": 1.3, "r²SCAN-D4": 1.9, "ωB97M(2)": 0.8, "CCSD(T)": 0.6}, "spread_across_methods_in_powers_of_ten": 1.8, "in_ωB97M-V": {"set_by": "the products' parting", "ΔH_kJ_per_mol": 166, "log10_of_the_prefactor_of_exp(−ΔH/RT)_per_s": 20.7}}, "300 °C": {"log10_of_the_rate_per_s": {"ωB97M-V": 5.4, "PBE0-D3(BJ)": 4.6, "r²SCAN-D4": 5.0, "ωB97M(2)": 4.2, "CCSD(T)": 4.0}, "spread_across_methods_in_powers_of_ten": 1.5, "in_ωB97M-V": {"set_by": "the products' parting", "ΔH_kJ_per_mol": 165, "log10_of_the_prefactor_of_exp(−ΔH/RT)_per_s": 20.4}}, "400 °C": {"log10_of_the_rate_per_s": {"ωB97M-V": 7.6, "PBE0-D3(BJ)": 6.9, "r²SCAN-D4": 7.3, "ωB97M(2)": 6.5, "CCSD(T)": 6.3}, "spread_across_methods_in_powers_of_ten": 1.2, "in_ωB97M-V": {"set_by": "the products' parting", "ΔH_kJ_per_mol": 163, "log10_of_the_prefactor_of_exp(−ΔH/RT)_per_s": 20.3}}}, "species": [{"species": "[Sc(vinyl)3]2", "name": "trivinylscandium dimer", "formula": "C12H18Sc2", "spin": "singlet", "starts_relaxed": {"by the learned potential": 96, "by DFT, until clearly higher": 3}, "in_PBE0-D3(BJ)": {"bonds_to_the_centre": [{"ligand": "vinyl", "count": 2, "binds": "bridging", "distances_Å": {"Sc–C": [2.35, 2.443]}, "sum_of_those_bonds'_orders": 0.75, "ligand's_intrinsic_charge_e": -0.38}, {"ligand": "vinyl", "count": 1, "binds": "bridging", "distances_Å": {"Sc–C": [2.372, 2.427]}, "sum_of_those_bonds'_orders": 0.75, "ligand's_intrinsic_charge_e": -0.39}, {"ligand": "vinyl", "count": 1, "binds": "bridging", "distances_Å": {"Sc–C": [2.356, 2.364]}, "sum_of_those_bonds'_orders": 0.78, "ligand's_intrinsic_charge_e": -0.36}, {"ligand": "vinyl", "count": 2, "distances_Å": {"Sc–C": 2.146}, "bond_order": 0.73, "relaxed_force_constant_N_per_m": 183, "ligand's_intrinsic_charge_e": -0.39}], "angles_degrees": {"C–Sc–C": [67, 71, 72, 77, 110, 114, 120, 124, 126]}, "distance_between_the_centres_Å": 2.633, "bond_order_between_the_centres": 0.18, "centre's_charge_e": {"intrinsic": 1.16, "Bader": 1.86}, "dipole_moment_D": 0.63, "highest_filled_level_eV": -6.45, "orbital_gap_eV": 4.71, "zero_point_energy_kJ_per_mol": 648.6, "entropy_at_298_K_J_per_mol_K": 611, "strongest_harmonic_infrared_bands_[cm⁻¹,km/mol]": [[419, 90], [429, 138], [544, 226], [935, 88], [947, 90]], "atoms_Å": "Sc 0.000 0.000 0.000; C -0.392 2.695 -0.151; C -0.907 1.961 -1.141; H -0.895 3.546 0.305; H 0.595 2.488 0.280; H -1.903 2.286 -1.465; C -2.613 -1.082 -1.988; C -2.141 -0.392 -0.943; H -1.953 -1.715 -2.600; H -3.658 -1.115 -2.290; H -2.910 0.172 -0.407; C 0.197 -2.502 -0.505; C 0.418 -1.780 -1.612; H 0.797 -3.349 -0.181; H -0.668 -2.302 0.146; H 1.299 -2.099 -2.176; Sc -0.448 0.167 -2.589; C 2.498 0.423 -0.628; C 1.600 0.748 -1.560; H 2.372 -0.453 0.026; H 3.417 0.972 -0.431; H 1.841 1.642 -2.146; C -0.945 0.199 2.375; C 0.303 -0.188 2.116; H -1.422 0.281 3.351; H -1.640 0.489 1.565; H 0.948 -0.459 2.948; C 0.654 -0.105 -4.825; C -0.585 0.376 -4.725; H 1.237 -0.266 -5.731; H 1.242 -0.396 -3.928; H -1.108 0.648 -5.638"}}, {"species": "Sc(vinyl)3", "name": "trivinylscandium", "formula": "C6H9Sc", "spin": "singlet", "starts_relaxed": {"by the learned potential": 48, "by DFT, until clearly higher": 1}, "in_PBE0-D3(BJ)": {"bonds_to_the_centre": [{"ligand": "vinyl", "count": 3, "distances_Å": {"Sc–C": 2.141}, "bond_order": 0.7, "relaxed_force_constant_N_per_m": 195, "ligand's_intrinsic_charge_e": -0.41}], "angles_degrees": {"C–Sc–C": [120, 121]}, "centre's_charge_e": {"intrinsic": 1.23, "Bader": 1.88}, "dipole_moment_D": 0.56, "highest_filled_level_eV": -6.95, "orbital_gap_eV": 5.79, "zero_point_energy_kJ_per_mol": 318.3, "entropy_at_298_K_J_per_mol_K": 417, "strongest_harmonic_infrared_bands_[cm⁻¹,km/mol]": [[575, 151], [584, 93], [891, 72], [923, 76], [2837, 108]], "atoms_Å": "Sc 0.000 0.000 0.000; C 0.770 -1.707 -1.595; C 1.576 -0.697 -1.270; H 0.999 -2.588 -2.191; H -0.304 -1.729 -1.291; H 2.601 -0.726 -1.630; C -0.798 -0.984 2.108; C 0.193 -0.093 2.130; H -1.184 -1.584 2.931; H -1.389 -1.189 1.183; H 0.701 0.083 3.074; C -1.065 1.883 -1.181; C -1.784 0.806 -0.867; H -1.415 2.826 -1.596; H 0.044 1.910 -1.072; H -2.856 0.841 -1.036"}}], "notes_on_the_results": {"remarks": ["The dimer is bridged by 4 vinyl."]}, "run_times": ["search over shapes, conformers and spins, with the learned potential OrbMol-v2, 2 runs (16 to 32 atoms): 168 to 1,592 s each on 4 vCPUs (AMD EPYC).", "PBE0-D3(BJ) relaxations and vibrations, in the DFT code (32 atoms): 1,152 s on 16 vCPUs (AMD EPYC).", "single points in four functionals, with PBE0's charges and bond orders, in the DFT code (32 atoms): 337 s on 16 vCPUs (AMD EPYC).", "PBE0-D3(BJ) relaxations and vibrations, in the DFT code (16 atoms): 163 s on 8 vCPUs (AMD EPYC).", "single points in four functionals, with PBE0's charges and bond orders, in the DFT code (16 atoms): 106 s on 8 vCPUs (AMD EPYC).", "CCSD(T) in a triple-zeta basis, and MP2 in a quadruple-zeta one, in the DFT code (32 atoms): 114 s on one H200.", "CCSD(T) in a triple-zeta basis, and MP2 in a quadruple-zeta one, in the DFT code (16 atoms): 227 s on 16 vCPUs (AMD EPYC)."]}